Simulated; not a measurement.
{"formula": "K2NiNp3O12", "space_group": "P-1", "property": "electric field gradients and quadrupole couplings", "method": {"name": "r²SCAN+U (U = 2.4 eV on Ni and 1 eV on Np)", "program": "our DFT code", "known_error": "In our tests on 74 crystals, none a known magnet or with a U, 83 quadrupole couplings lay typically 10% from the measured ones, but small ones can be far off, and in four salts with nearly degenerate d orbitals Fe's Mössbauer splittings were mostly 1.6 to 3 times too large."}, "notes": ["The gradients are for atoms at rest. Vzz is the tensor's principal value of largest size. A coupling is the size of eQVzz/h, for the isotope's tabulated quadrupole moment Q (Stone, IAEA, INDC(NDS)-0833, 2021). A site's number counts its element's sites in the structure's order.", "Spin–orbit coupling is left out, which can move the gradients at and beside Np. In our tests it moved some heavy elements' by next to nothing, and Bi's in Bi₂Se₃ by over half.", "The gradient at Ni is less sure than the known error says. In our repeats of gradients over 0.3 × 10²¹ V/m² that passed our other checks, our DFT code's and VASP's sizes differed by over a quarter at 17 of 48 sites of Ni and 12 of 44 of Ir, against 4% of all others.", "The gradients are those of the magnetic state, whose order, uneven filling of the orbitals or slight distortion can give a site a gradient or an asymmetry that the structure's symmetry forbids. Where it makes a site's atoms differ, the largest is given. An NQR line leaves out the hyperfine field of that order, which would split it.", "The remaining notes are on the crystal's structure and ground state.", "The ground state's moments on neptunium are the spins alone, without the orbital moments that spin–orbit coupling brings. The real moments on neptunium, and their order, may be quite different, or they may vanish.", "In our tests on oxides, the gap in r²SCAN with a U missed measured ones by 0.5 eV on average, and was about as often too wide as too narrow.", "With spin–orbit coupling a gap in r²SCAN+U is usually too narrow, so it needn't be nearer the real one than the gap without.", "r²SCAN+U can choose the wrong magnetic order, or give one to a crystal that really has none.", "With a U, an order of the d orbitals can distort a crystal far more than it really does."], "caution": "Some of these results are doubtful; see the notes after them.", "structure": {"cell": {"a": 7.315, "b": 7.367, "c": 7.412, "alpha": 64.94, "beta": 65, "gamma": 65}, "sites": [["K", "2i", 0.4917, 0.672, 0.6992], ["Ni", "1a", 0, 0, 0], ["Np", "1b", 0, 0, 0.5], ["Np", "1c", 0, 0.5, 0], ["Np", "1d", 0.5, 0, 0], ["O", "2i", 0.0532, 0.0602, 0.6888], ["O", "2i", 0.0681, 0.6867, 0.0525], ["O", "2i", 0.0731, 0.6623, 0.7006], ["O", "2i", 0.3023, 0.9371, 0.3481], ["O", "2i", 0.3097, 0.9504, 0.9303], ["O", "2i", 0.3363, 0.3138, 0.947]], "relaxed_in": "r²SCAN+U (U = 2.4 eV on Ni and 1 eV on Np)", "starting_structure": "a calculated one from the Alexandria database"}, "values": {"sites": {"K": {"Vzz_1e21_V_per_m2": -0.69, "asymmetry": 0.44, "Vzz_axis": "at 28° to its shortest bond (to O)", "isotope": "39K", "quadrupole_coupling_size_MHz": 1.01, "highest_NQR_line_MHz": 0.521}, "Ni": {"Vzz_1e21_V_per_m2": -2.96, "asymmetry": 0.42, "isotope": "61Ni", "quadrupole_coupling_size_MHz": 11.6, "highest_NQR_line_MHz": 5.96}, "Np1": {"Vzz_1e21_V_per_m2": null}, "Np2": {"Vzz_1e21_V_per_m2": null}, "Np3": {"Vzz_1e21_V_per_m2": null}, "O1": {"Vzz_1e21_V_per_m2": 5.44, "asymmetry": 0.45, "isotope": "17O", "quadrupole_coupling_size_MHz": 3.37, "highest_NQR_line_MHz": 0.975}, "O2": {"Vzz_1e21_V_per_m2": 5.51, "asymmetry": 0.41, "isotope": "17O", "quadrupole_coupling_size_MHz": 3.41, "highest_NQR_line_MHz": 0.992}, "O3": {"Vzz_1e21_V_per_m2": 4.39, "asymmetry": 0.69, "isotope": "17O", "quadrupole_coupling_size_MHz": 2.71, "highest_NQR_line_MHz": 0.756}, "O4": {"Vzz_1e21_V_per_m2": 4.46, "asymmetry": 0.74, "isotope": "17O", "quadrupole_coupling_size_MHz": 2.76, "highest_NQR_line_MHz": 0.763}, "O5": {"Vzz_1e21_V_per_m2": 5.22, "asymmetry": 0.6, "isotope": "17O", "quadrupole_coupling_size_MHz": 3.23, "highest_NQR_line_MHz": 0.914}, "O6": {"Vzz_1e21_V_per_m2": 3.41, "asymmetry": 0.93, "isotope": "17O", "quadrupole_coupling_size_MHz": 2.11, "highest_NQR_line_MHz": 0.565}}}, "ground_state": {"method": "r²SCAN+U", "program": "our DFT code", "energy_above_hull_meV_per_atom": 91, "magnetic_order": "ferromagnetic"}, "notes_on_the_results": {"notes": ["In 10²¹ V/m², Vzz comes out as +58.5 (asymmetry 0.75) at Np1, +62.0 (asymmetry 0.60) at Np2 and −38.6 (asymmetry 0.95) at Np3. That isn't given as a value, since the f shell may be partly filled, and this calculation can't be relied on for which of its orbitals are filled.", "Where the asymmetry is near 1, Vzz's sign and axis say little.", "The remaining notes are on the crystal's structure and ground state.", "The crystal's relaxation moved far from the starting structure.", "The crystal's relaxation began in space group R-3m with 18 atoms in the primitive cell, and didn't keep that symmetry.", "The electrons with a U may settle in several states, and this is the lowest that a search found in this cell."]}, "run_times": {"this_property": ["Our DFT code, r²SCAN+U single point with electric field gradients (18 atoms, 144 k-points, spin-polarised): 2.4 min on 16 vCPUs (Intel Xeon)."]}}